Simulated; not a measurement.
{"formula": "Y5Co2Bi", "space_group": "I4/mcm", "property": "electric field gradients and quadrupole couplings", "method": {"name": "r²SCAN", "program": "dft", "known_error": "In our tests on 74 crystals, none a known magnet or with a U, 83 quadrupole couplings lay typically 10% from the measured ones, but small ones can be far off, and in four salts with nearly degenerate d orbitals Fe's Mössbauer splittings were mostly 1.6 to 3 times too large."}, "notes": ["The gradients are for atoms at rest. Vzz is the tensor's principal value of largest size. A coupling is the size of eQVzz/h, for the isotope's tabulated quadrupole moment Q (Stone, IAEA, INDC(NDS)-0833, 2021, and for Bi arXiv:2503.19488). A site's number counts its element's sites in the structure's order. The gradients are calculated with harder PAW data than usual, which can change the gradients at elements other than Bi by about a tenth.", "Spin–orbit coupling is left out, which can move the gradients at and beside Bi. In our tests it moved some heavy elements' by next to nothing, and Bi's in Bi₂Se₃ by over half.", "The remaining notes are on the crystal's structure and ground state.", "r²SCAN puts the magnetic metals Cr, Fe and Co too low in energy beside many of their compounds, so one that has been made can seem unstable, most of all where that element is among its competing phases.", "r²SCAN can give a metal moments that are too large, or that the real one lacks, and can choose the wrong order."], "caution": "Some of these results are doubtful; see the notes after them.", "values": {"sites": {"Y1": {"Vzz_1e21_V_per_m2": 8.34, "asymmetry": 0.68}, "Y2": {"Vzz_1e21_V_per_m2": -1.8, "asymmetry": 0.29}, "Co": {"Vzz_1e21_V_per_m2": 3.11, "asymmetry": 0.49, "isotope": "59Co", "quadrupole_coupling_size_MHz": 31.6, "highest_NQR_line_MHz": 6.59}, "Bi": {"Vzz_1e21_V_per_m2": -4.64, "asymmetry": 0.23, "Vzz_axis": "along c (towards a neighbouring Y)", "isotope": "209Bi", "quadrupole_coupling_size_MHz": 47.4, "highest_NQR_line_MHz": 7.86}}}, "structure": {"cell": {"a": 7.806, "c": 13.296}, "sites": [["Y", "4c", 0, 0, 0], ["Y", "16l", 0.1542, 0.6542, 0.1333], ["Co", "8h", 0.3649, 0.8649, 0], ["Bi", "4a", 0, 0, 0.25]], "relaxed_in": "r²SCAN", "starting_structure": "a calculated one, made by putting other elements into a structure from the Materials Project or the Crystallography Open Database and relaxing it with the learned potential PET-OMat"}, "ground_state": {"method": "r²SCAN", "program": "dft", "energy_above_hull_meV_per_atom": 55, "magnetic_order": "antiferromagnetic"}, "notes_on_the_results": {"notes": ["By Löwdin's projections, Bi's p orbital along the axis of Vzz holds 1.31 electrons, and the two across it 1.32 each on average. These counts move charge from anions to cations, so they compare only between sites with like neighbours, and to about 0.03 electron. In our tests an imbalance of under 0.2 electron followed the gradient poorly.", "At Y1, Y2 and Co, a coarser mesh of k-points may change the gradient by up to a quarter, or by 0.04 × 10²¹ V/m² where it is small.", "The gradients are those of the magnetic state, whose order, uneven filling of the orbitals or slight distortion can give a site a gradient or an asymmetry that the structure's symmetry forbids. Where it makes a site's atoms differ, the largest is given. Vzz runs from −1.80 to +1.58 at Y2 and from +1.67 to +3.11 at Co. An NQR line leaves out the hyperfine field of that order, which would split it.", "The remaining notes are on the crystal's structure and ground state.", "In its magnetic order, a distortion shifts atoms by up to 0.02 Å, which is averaged out in the structure that is given."]}, "run_times": {"this_property": ["r²SCAN single point with electric field gradients, 2 runs (32 atoms, spin-polarised, 800 eV cutoff): 4.5 min (72 k-points) and 12 min (128 k-points) on 16 vCPUs (AMD EPYC).", "r²SCAN single point (32 atoms, 128 k-points, spin-polarised): 4.9 min on 16 vCPUs (AMD EPYC).", "Together these used 5.7 vCPU-hours."]}}